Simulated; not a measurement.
{"formula": "CsBeF3", "space_group": "Pnma", "property": "Seebeck coefficient against doping and temperature", "of": {"carriers": "holes"}, "method": {"name": "Boltzmann equation at a constant relaxation time, on r²SCAN's bands with spin–orbit coupling", "program": "The DFT code and BoltzTraP2 26.3.1", "known_error": "In our only tests with gaps over 1 eV in r²SCAN, on three oxides and TiCoSb, whose gaps reach 2.2 eV, it fell short of all 14 measured coefficients, typically by a third. Our checks add no k-points between the lines that a note describes, so a value can occasionally be off by several times what they show, above all where many bands cross near an edge, as in a supercell."}, "notes": ["Each mass is that of one parabolic band with as many holes and the same conductivity or Seebeck coefficient.", "The values without an axis are for grains of all orientations side by side.", "While one sign of carrier conducts, the coefficient depends on how the relaxation time changes with energy, and not on its length. The second set of values has scattering in proportion to the density of states, which in doped crystals missed measurements by more, nearly always falling short, and sometimes had the wrong sign.", "Doping only moves the Fermi level in the static crystal's bands, which is crude at 10²¹ per cm³. Phonon drag and polarons are left out, and whether the crystal can be so doped or so heated isn't calculated.", "The remaining notes are on the crystal's structure and ground state.", "The gap of a halide in r²SCAN is typically 25 to 35% too narrow, by our tests."], "caution": "Some of these results are doubtful; see the notes after them.", "values": {"net_doping_per_cm3": [1e+18, 1e+19, 1e+20, 1e+21], "seebeck_coefficient_microvolt_per_K": {"300 K": [794, 596, 397, 198], "600 K": [852, 653, 455, 256], "900 K": [891, 693, 494, 296]}, "seebeck_coefficient_with_scattering_by_density_of_states_microvolt_per_K": {"300 K": [767, 569, 370, 171], "600 K": [837, 639, 440, 243], "900 K": [885, 687, 488, 291]}, "seebeck_coefficient_by_axis_microvolt_per_K": {"a": {"300 K": [798, 600, 401, 203], "600 K": [862, 664, 465, 268], "900 K": [909, 711, 512, 315]}, "b": {"300 K": [790, 591, 393, 193], "600 K": [843, 644, 446, 247], "900 K": [879, 681, 482, 284]}, "c": {"300 K": [null, null, null, null], "600 K": [null, null, null, null], "900 K": [null, null, null, null]}}, "conductivity_over_relaxation_time_1e18_per_ohm_m_s": {"300 K": [0.0027, 0.027, 0.27, 2.5], "600 K": [0.0015, 0.015, 0.14, 1.4], "900 K": [0.001, 0.01, 0.1, 0.97]}, "conductivity_over_relaxation_time_by_axis_1e18_per_ohm_m_s": {"a": {"300 K": [0.0021, 0.021, 0.21, 1.9], "600 K": [0.0012, 0.012, 0.12, 1.1], "900 K": [0.00088, 0.0088, 0.088, 0.85]}, "b": {"300 K": [0.0053, 0.053, 0.52, 4.7], "600 K": [0.0027, 0.027, 0.27, 2.5], "900 K": [0.0018, 0.018, 0.18, 1.7]}, "c": {"300 K": [null, null, null, null], "600 K": [null, null, null, null], "900 K": [null, null, null, null]}}, "fermi_level_below_the_valence_band_top_eV": {"300 K": [-0.2, -0.14, -0.08, -0.01], "600 K": [-0.44, -0.32, -0.2, -0.08], "900 K": [-0.7, -0.52, -0.34, -0.16]}, "conductivity_mass_in_electron_masses": {"300 K": [10, 10, 11, 12], "600 K": [19, 19, 20, 21], "900 K": [28, 28, 28, 29]}, "seebeck_mass_in_electron_masses": {"300 K": [10, 10, 10, 9.5], "600 K": [8.0, 8.0, 8.0, 7.7], "900 K": [7.2, 7.2, 7.2, 7.1]}, "highest_power_factor_over_relaxation_time_1e10_W_per_m_K2_s": {"300 K": 9.6, "600 K": 8.9, "900 K": 8.5}, "doping_at_that_power_factor_per_cm3": {"300 K": 1e+21, "600 K": 1e+21, "900 K": 1e+21}, "seebeck_coefficient_at_that_power_factor_microvolt_per_K": {"300 K": 198, "600 K": 256, "900 K": 296}, "gap_of_these_bands_eV": 7.65}, "structure": {"cell": {"a": 4.823, "b": 6.047, "c": 12.523}, "sites": [["Cs", "4c", 0.2337, 0.25, 0.105], ["Be", "4c", 0.319, 0.25, 0.8203], ["F", "4c", 0.1409, 0.25, 0.7135], ["F", "8d", 0.2368, 0.5392, 0.382]], "relaxed_in": "r²SCAN", "starting_structure": "a calculated one from the Materials Cloud three-dimensional crystals database, as copied in the data set Massive Atomic Diversity"}, "ground_state": {"method": "r²SCAN", "program": "dft", "energy_above_hull_meV_per_atom": 0, "magnetic_order": "none"}, "notes_on_the_results": {"notes": ["The holes are so heavy that they may hop rather than move in bands, which the calculation assumes.", "The bands have a gap of 7.65 eV, against a gap of 7.66 eV without spin–orbit coupling.", "The sums count the calculated bands' states within 1.2 eV of the band edges, with BoltzTraP2's limit on the Fermi function's argument (fd._FD_XMAX) set to 60. For the second set, our script finds the mean squared velocity at each energy in bins of 0.005 meV, on up to eight randomly shifted k-meshes.", "BoltzTraP2 interpolated the bands from 450 k-points that symmetry leaves distinct, and misses further points near the edges by about 1 meV. The crystal's lattice planes lie up to 12.5 Å apart, so each k-point near a band edge was put on a line of 16 across the zone, at right angles to those planes. As a check, the sums were repeated with lines of half as many, and with a Fourier series that is smoother from one line to the next, each time with other random shifts. That changes the given tables of Seebeck coefficients and conductivities by 2% or less, with a coefficient's size taken as at least 86 μV/K and at most 500. Any that it changes by over 5%, or doesn't give, is null, as is an axis's coefficient wherever its conductivity is. So is any mass or power factor that rests on one, or itself changes by over 10%, or whose best doping isn't settled.", "The highest power factor is sought among the dopings of 10¹⁷ to 10²¹ per cm³ that give the coefficient the carriers' own sign, and leave the Fermi level within 0.5 eV of the gap. At 300, 600 and 900 K it is still rising at one of those limits.", "The remaining notes are on the crystal's structure and ground state.", "The crystal's relaxation began in space group P2_12_12_1 with 20 atoms in the primitive cell, and ended within 0.03 Å of the higher symmetry of space group Pnma."]}, "run_times": {"this_property": ["r²SCAN+SOC single point with band energies, 3 runs (20 atoms, 24 k-points): from 18 s (bands at 30 k-points) to 25 s (bands at 31 k-points) on 16 vCPUs, summing to 66 s.", "r²SCAN+SOC single point with band energies, 2 runs (20 atoms, 24 k-points, bands at 178 k-points): 4.5 to 5.6 min each on 16 vCPUs (Intel Xeon).", "BoltzTraP2, band interpolation and Boltzmann transport, 3 runs (20 atoms, 22 bands): from 26 s (242 irreducible k-points) to 40 s (450 irreducible k-points) on 4 vCPUs (AMD EPYC), summing to 94 s.", "Together these used 3.1 vCPU-hours."]}}